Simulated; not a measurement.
{"formula": "CsGaSe2", "space_group": "C2/c", "property": "spin–orbit splittings at the band edges", "method": {"name": "r²SCAN with spin–orbit coupling", "program": "dft", "known_error": "In our tests on 11 semiconductors with no atom heavier than tellurium, r²SCAN's split-off energies were typically 5% under the measured ones (in Carrier and Wei, arXiv:cond-mat/0403409), while its gaps are usually too narrow, and its spin splittings have had only one test against measurement (Sakano et al., arXiv:1205.3005)."}, "notes": ["The bands, and so the gap, were made self-consistent with spin–orbit coupling, with no atom moved.", "The crystal has an inversion, which with time reversal keeps every level twofold, so no band's spins are split.", "The remaining notes are on the crystal's structure and ground state.", "The gap in r²SCAN+rVV10 is typically 20 to 30% too narrow, by our tests."], "structure": {"cell": {"a": 11.02, "b": 11.02, "c": 16.82, "beta": 99.47}, "sites": [["Cs", "8f", 0.0378, 0.1875, 0.3992], ["Cs", "8f", 0.2133, 0.438, 0.1033], ["Ga", "8f", 0.1037, 0.1889, 0.6714], ["Ga", "8f", 0.143, 0.4356, 0.8286], ["Se", "4e", 0, 0.4301, 0.25], ["Se", "4e", 0, 0.9453, 0.25], ["Se", "8f", 0.0422, 0.3124, 0.9186], ["Se", "8f", 0.2085, 0.0624, 0.5843], ["Se", "8f", 0.2424, 0.1879, 0.2498]], "relaxed_in": "r²SCAN+rVV10", "starting_structure": "a calculated one from the Materials Cloud three-dimensional crystals database, as copied in the data set Massive Atomic Diversity"}, "values": {"r²SCAN_gap_without_the_coupling_eV": 2.47, "r²SCAN_gap_with_the_coupling_eV": 2.45, "valence_top_at": "Γ", "conduction_bottom_at": "Γ", "valence_spin_splitting_meV": 0, "valence_spin_splitting_coefficient_α_eV_Å": 0, "conduction_spin_splitting_meV": 0, "conduction_spin_splitting_coefficient_α_eV_Å": 0}, "ground_state": {"method": "r²SCAN+rVV10", "program": "dft", "energy_above_hull_meV_per_atom": 0, "magnetic_order": "none"}, "notes_on_the_results": {"notes": ["Without the coupling, neither edge is a threefold level that lies clear of the other bands, so no split-off energy is given."]}, "run_times": {"this_property": ["r²SCAN single point (32 atoms, 12 k-points): 33 s on 4 vCPUs (AMD EPYC).", "r²SCAN single point (32 atoms, 48 k-points): 21 s on 16 vCPUs (AMD EPYC).", "r²SCAN single point with band energies, 2 runs (32 atoms, 12 k-points): 19 s (bands at 11 k-points) and 36 s (bands at 41 k-points) on 16 vCPUs (AMD EPYC).", "r²SCAN+SOC single point with band energies (32 atoms, 12 k-points, with a search for the band edges over many further k-points): 65 s on 16 vCPUs (AMD EPYC).", "Together these used 40 vCPU-minutes."]}}